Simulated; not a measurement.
{"formula": "ZrFeP", "space_group": "Pnma", "property": "magnetocrystalline anisotropy and orbital moments", "method": {"name": "r²SCAN with spin–orbit coupling, in the projected form, by second variation, summed by tetrahedra, without the spins' canting", "program": "dft", "known_error": "On 20 ferromagnetic metals in our tests, given their measured structures and orders, it had the measured easy direction for 16 and the anisotropy constant within a factor of two for 10, but another order can reverse its sign. r²SCAN has no unique form for spins that can tilt. On 60 random magnets with small cells, in the DFT code but with smearing, older PAW data and coarser k-meshes, the spin–orbit part in its multicollinear form, which we trust less, differed from the projected form's by a median of 21%, and had the other sign for 6."}, "notes": ["The anisotropy is for 0 K, and includes the dipolar energy. We haven't tested the orbital moments against measurements.", "The remaining notes are on the crystal's structure and ground state.", "r²SCAN puts the magnetic metals Cr, Fe and Co too low in energy beside many of their compounds, so one that has been made can seem unstable, most of all where that element is among its competing phases.", "r²SCAN can give a metal moments that are too large, or that the real one lacks, and can choose the wrong order."], "caution": "Some of these results are doubtful; see the notes after them.", "structure": {"cell": {"a": 6.413, "b": 3.598, "c": 7.571}, "sites": [["Zr", "4c", 0.0304, 0.25, 0.173], ["Fe", "4c", 0.1326, 0.25, 0.5625], ["P", "4c", 0.2699, 0.25, 0.8754]], "relaxed_in": "r²SCAN", "starting_structure": "a calculated one from the Materials Project"}, "values": {"anisotropy_constant_MJ_per_m3": 0.054, "anisotropy_energy_meV_per_magnetic_atom": 0.015, "easy_axis": "b", "hard_axis": "c", "direction_is_clear_of_the_k_point_error": true, "orbital_moments_μB": {"spins along b": {"Zr": -0.001, "Fe": 0.061}, "spins along a": {"Zr": -0.006, "Fe": 0.06}}}, "ground_state": {"method": "r²SCAN", "program": "dft", "energy_above_hull_meV_per_atom": 22, "magnetic_order": "antiferromagnetic"}, "notes_on_the_results": {"notes": ["In the calculated order, spins are parallel out to 3.60 Å, and opposed in all of the Fe–Fe pairs at 4.28 Å and in all at 4.45 Å. The real crystal's pattern can be another.", "Spin–orbit coupling is added to the collinear state by second variation. In r²SCAN the spin moments within atomic spheres are Fe ±2.31 μB.", "The easiest direction is b. Spins along a cost 0.0147 meV per magnetic atom more, and along c, the hardest, 0.0663. The barrier between the first two is K = 0.054 MJ/m³, to within about 0.018 from the k-points and how they are summed.", "In meV per magnetic atom, the energy along a less that along b is made of −0.0088 from spin–orbit coupling in second variation with smearing, +0.0050 from removing the smearing and +0.0185 from the dipolar fields between the atoms (without a sample's shape). Half the change in each element's spin–orbit energy is Zr +0.0512, Fe −0.0627, P +0.0043. That splits what two elements cause together equally between them, and would add up to the first part if second order were exact. The shares leave out what removing the smearing adds, so they are at best a rough guide to which element causes the anisotropy.", "Orbital moments are means over a site's atoms, projected on orthogonalised (Löwdin) atomic orbitals, in second variation, and positive where parallel to the atom's spin.", "The elements' parts nearly cancel, so second variation may be far off a self-consistent result.", "The dipolar part is summed over the spin density of the run without spin–orbit coupling. It leaves out each atom's field on itself, taking an atom to be all the points that lie nearest to it. With touching spheres as the atoms, it would be +0.0190 meV per magnetic atom, in place of +0.0185.", "In its projected form, r²SCAN sees the spin density only along the direction that is being tested, so a tilt of the spins away from that direction has no exchange field. Symmetry lets the spins cant when they lie along some of these directions. The projected form leaves out the energy of that canting, which can exceed the whole anisotropy, and reverse its sign.", "The finest k-mesh has 1,728 points. The directions' energies are summed on it by tetrahedra, which have no smearing but converge more slowly with the k-mesh. The density, the spin and orbital moments and the elements' shares have a Gaussian smearing of 0.1 eV. The PAW data and the cutoff, of 561 eV, are the defaults of the DFT code."]}, "run_times": {"this_property": ["r²SCAN single point (12 atoms, 216 k-points, spin-polarised): 39 s on 8 vCPUs (Intel Xeon).", "NumPy and SciPy, dipolar sum over the spin density: 7 s on 8 vCPUs (Intel Xeon).", "r²SCAN single point with force-theorem magnetic anisotropy, continued from the converged state (12 atoms, 216 k-points, 1,728-point k-mesh for the non-self-consistent bands, spin-polarised): 5.5 min on 8 vCPUs (Intel Xeon).", "Together these used 50 vCPU-minutes."]}}